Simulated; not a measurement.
{"formula": "AsP", "space_group": "P2_1/m", "property": "band gap", "method": {"name": "HSE06, without phonons or spin–orbit coupling, but for the values that name the coupling", "program": "dft"}, "notes": ["HSE06's band edges were sought on its k-mesh, at points where the ground state's bands lie at or near their edges, and where its own levels pointed to a narrower gap. So a place that symmetry doesn't fix is usually taken from those bands, and is only rough.", "The change that spin–orbit coupling makes to the gap is from HSE06 made self-consistent with it.", "Coordinates of k are in the reciprocal axes of the conventional cell."], "caution": "The crystal's structure or ground state is in some doubt; see the notes after the results.", "structure": {"cell": {"a": 4.636, "b": 3.416, "c": 5.945, "beta": 90.6}, "sites": [["As", "2e", 0.1543, 0.25, 0.0879], ["P", "2e", 0.8736, 0.25, 0.4188]], "relaxed_in": "r²SCAN+rVV10", "starting_structure": "a calculated one from the Alexandria database"}, "values": {"band_gap_eV": 0.24, "gap_type": "indirect", "valence_top_at": "zone-boundary point k = (0.5, 0, 0)", "conduction_bottom_at": "near k = (0.12, 0.37, −0.37)", "least_direct_gap_eV": 1.11, "least_direct_gap_at": "zone-boundary point k = (0.5, 0, 0)", "band_gap_with_spin_orbit_eV": 0.23, "least_direct_gap_with_spin_orbit_eV": 1.1}, "measured": ["Measured on AsP (alloy, Cmce): band gap 0.23 eV (FTIR absorption).", "Measured on P0.5As0.5 (alloy, Cmce): band gap 0.26 eV (absorption edge from polarised infrared reflection)."], "ground_state": {"method": "r²SCAN+rVV10", "program": "dft", "energy_above_hull_meV_per_atom": 57, "band_gap_eV": 0.0, "magnetic_order": "none"}, "notes_on_the_results": {"notes": ["The remaining notes are on the crystal's structure and ground state.", "The crystal's relaxation moved far from the starting structure.", "Another structure of this formula, one from the Materials Project in space group C2/m, lies 32 meV per atom below the crystal.", "The ground state's bands, in r²SCAN+rVV10, touch or overlap only slightly, and that functional can close a real gap."], "on_the_method": {"known_error": "In our tests on 27 semiconductors to which it gave under 1 eV, HSE06 missed the measured gap by 0.2 eV on average."}}, "run_times": {"this_property": ["HSE06 single point with band energies (4 atoms, 160 k-points, bands at 6 k-points): 16 s on 16 vCPUs (AMD EPYC).", "r²SCAN+SOC single point with band energies (4 atoms, 280 k-points, with a search for the band edges over many further k-points): 10 s on 16 vCPUs (AMD EPYC).", "HSE06+SOC single point with band energies (4 atoms, 160 k-points, bands at 2 k-points): 93 s on 16 vCPUs (AMD EPYC).", "r²SCAN single point, 2 runs (4 atoms): 6 s (90 k-points) and 8 s (384 k-points) on 4 vCPUs (AMD EPYC).", "r²SCAN single point (4 atoms, 2,184 k-points): 8 s on 16 vCPUs (AMD EPYC).", "r²SCAN single point with band energies, 2 runs (4 atoms, 480 k-points): 7 s (bands at 598 k-points) and 15 s (bands at 2,125 k-points) on 16 vCPUs (AMD EPYC).", "r²SCAN single point with band energies, 2 runs (4 atoms, 480 k-points): 9 s (bands at 39 k-points) and 9 s (bands at 15 k-points) on 4 vCPUs (AMD EPYC).", "Together these used 42 vCPU-minutes."]}}